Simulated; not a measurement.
{"formula": "Ba2Au12Ga7", "space_group": "P-3", "property": "Bader charges", "method": {"name": "r²SCAN, with Bader's analysis of the density", "program": "our DFT code", "known_error": "In our tests on over 100 crystals, our DFT code's and VASP's mean charges of an element differed by 0.01 e in the median, and by about 0.3 e at most, in perchlorates, where our DFT code's match a calculation with all the electrons."}, "notes": ["Sites are numbered by element in the order of the structure's list, and are given only where an element's atoms differ by 0.05 e or more.", "A Bader charge is not an oxidation state: in a salt it's usually smaller, and in an alloy it also counts how the atoms share the space.", "Our own script averages the atoms' charges, and gives any maximum of the density on a bond between two like atoms of a non-metal or metalloid to those atoms.", "Electrons between the atoms, as in an electride, count as an atom's unless the density has a maximum there.", "The values leave out spin–orbit coupling."], "structure": {"cell": {"a": 10.351, "c": 4.562}, "sites": [["Ba", "2d", "1/3", "2/3", 0.2623], ["Au", "6g", 0.0659, 0.4488, 0.742], ["Au", "6g", 0.1257, 0.8705, 0.2989], ["Ga", "1a", 0, 0, 0], ["Ga", "6g", 0.1019, 0.7163, 0.7893]], "relaxed_in": "r²SCAN", "starting_structure": "a calculated one from the Alexandria database"}, "values": {"mean_charges_e": {"Ba": 1.35, "Au": -0.57, "Ga": 0.6}, "charges_of_unlike_sites_e": {"Au1": -0.64, "Au2": -0.51, "Ga1": 0.66, "Ga2": 0.59}, "mean_basin_volumes_Å3": {"Ba": 24.5, "Au": 22.9, "Ga": 14.2}}, "ground_state": {"method": "r²SCAN", "program": "our DFT code", "energy_above_hull_meV_per_atom": 55, "magnetic_order": "none"}, "run_times": {"this_property": ["Our DFT code, r²SCAN single point with Bader charges (21 atoms, 275 k-points): 18 s on 16 vCPUs (AMD EPYC)."]}}